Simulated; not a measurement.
{"material": "amorphous La₀.₇Ga₀.₃O₁.₅ on 4H-SiC", "family": "amorphous insulators on GaN and silicon carbide", "design": {"channel": "4H-SiC", "host": "La", "guest": "Ga", "share": 0.3, "nitrogen": 0}, "what": "one cell of amorphous La₀.₇Ga₀.₃O₁.₅", "formula": "Ga12La28O60", "method": "Quenched from the melt with the learned potential PET-MAD, which also gave the vibrations, and relaxed with its cell in r²SCAN (our DFT code). The gap with vibrations is from one snapshot, so its difference from the gap at rest is noisy. A gap is at Γ. It passes over one filled level for every 20 anions, and up to as many empty ones that are spread over fewer than ten atoms. The optical permittivity is from r²SCAN in VASP.", "check_against_measurements": {"summary": "Barriers for holes were compared with 18 photoemission values from three groups, mostly of simple oxides on GaN. A change of insulator within one group's values was 0.63 eV off, against 1.03 eV for predicting no change, but among the metal oxides alone it was hardly better than predicting no change. Barriers for electrons failed the same check (1.6 eV off, no better than no change), and oxynitrides, the interface's own dipole and the other properties are unchecked.", "properties": {"barrier for holes": {"bar": "missed, with an error in a change of 0.63 eV, where 0.5 was allowed and predicting no change gives 1.03", "least_change_taken_as_resolved": "0.65 eV"}}, "failed": {"barrier for electrons": "an error in a change of 1.63 eV, against a bar of 0.50 and 1.60 for predicting no change"}}, "known_limit": "Against 12 measured cases on GaN and SiC, ten of this method's conduction edges were within about 0.8 eV, as often high as low. MgO's was about 3 eV too low, and that of an oxide of Al and Ti 1.5 eV too high. So a change in the barrier for electrons between insulators was no better than predicting none.", "caveats": ["By our own rule, a cell is partly crystallised if its cations' strongest Bragg peak is over half a perfect crystal's. Glassy ones have 0.15 to 0.4 of it, and some lie between.", "The hybrid's gaps of these glasses can miss those of real films by about 2 eV either way. Silica's is 9.9 eV against a measured 8.9 (Afanas'ev and Stesmans, 2000), and MgO's barriers on GaN are 2.3 eV for holes and 0.1 for electrons, against a measured 1.2 and 2.8 (Supardan and colleagues, 2019)."], "quench_ps": 13.8, "partly_crystallised": false, "density_g_cm3": 5.81, "optical_permittivity_zz": 3.97, "gap_ev": {"r2scan": 3.795, "hse06": 4.82, "dielectric_dependent_pbe0": 5.574, "dielectric_dependent_pbe0_with_vibrations": 5.176}, "cations": {"Ga": {"anions_around": 4.083, "median_bond_angstrom": 1.859}, "La": {"anions_around": 6.607, "median_bond_angstrom": 2.479}}, "largest_force_left_ev_angstrom": 0.052, "structure_from_learned_potential": {"lattice_angstrom": [[11.806, 0.0, 0.0], [0.0, 11.806, 0.0], [0.0, 0.0, 11.806]], "sites_fractional": [["O", 0.0014, 0.6664, 0.6958], ["Ga", 0.8212, 0.9986, 0.1818], ["La", 0.7152, 0.3531, 0.4793], ["Ga", 0.6496, 0.5887, 0.2268], ["O", 0.4341, 0.4351, 0.529], ["O", 0.8708, 0.7217, 0.4918], ["O", 0.6044, 0.4168, 0.1078], ["Ga", 0.3705, 0.9761, 0.8524], ["Ga", 0.8103, 0.1479, 0.945], ["La", 0.7221, 0.3485, 0.7843], ["O", 0.3224, 0.5957, 0.6957], ["O", 0.4966, 0.6058, 0.1939], ["La", 0.9113, 0.0872, 0.4177], ["La", 0.8877, 0.5976, 0.347], ["O", 0.4866, 0.7295, 0.5296], ["O", 0.7562, 0.2015, 0.3465], ["O", 0.6488, 0.7284, 0.3171], ["O", 0.264, 0.9561, 0.9654], ["La", 0.7666, 0.0802, 0.6736], ["O", 0.5021, 0.924, 0.2991], ["La", 0.1365, 0.5967, 0.8067], ["Ga", 0.4127, 0.3093, 0.4368], ["O", 0.3821, 0.2327, 0.0964], ["O", 0.2947, 0.5697, 0.3146], ["O", 0.1342, 0.2135, 0.9806], ["La", 0.1669, 0.2265, 0.1832], ["O", 0.7313, 0.9648, 0.3111], ["La", 0.6915, 0.8215, 0.5037], ["O", 0.1817, 0.4437, 0.5454], ["La", 0.7542, 0.3103, 0.1751], ["O", 0.5428, 0.8237, 0.0943], ["O", 0.0623, 0.9548, 0.4355], ["La", 0.419, 0.4165, 0.196], ["O", 0.4099, 0.4957, 0.9872], ["O", 0.9095, 0.4145, 0.4519], ["O", 0.7635, 0.8709, 0.1125], ["O", 0.0522, 0.8551, 0.0443], ["La", 0.4192, 0.6974, 0.0172], ["O", 0.3354, 0.0011, 0.6994], ["O", 0.2365, 0.052, 0.2624], ["O", 0.7873, 0.6052, 0.1566], ["La", 0.1125, 0.0785, 0.824], ["La", 0.1568, 0.5951, 0.1472], ["O", 0.1352, 0.4017, 0.8148], ["La", 0.9924, 0.3705, 0.9581], ["O", 0.5335, 0.2956, 0.341], ["Ga", 0.5566, 0.4438, 0.9635], ["O", 0.1293, 0.8679, 0.7854], ["O", 0.0645, 0.2218, 0.3866], ["Ga", 0.4918, 0.179, 0.994], ["O", 0.462, 0.8496, 0.8543], ["O", 0.5434, 0.2964, 0.9032], ["La", 0.5807, 0.0926, 0.3827], ["O", 0.0142, 0.7059, 0.2333], ["O", 0.6957, 0.0813, 0.8593], ["O", 0.788, 0.7625, 0.8881], ["O", 0.9572, 0.3263, 0.1838], ["O", 0.0243, 0.5666, 0.9848], ["O", 0.2743, 0.8584, 0.4834], ["La", 0.8949, 0.7222, 0.0459], ["O", 0.2978, 0.787, 0.1761], ["O", 0.543, 0.0486, 0.0521], ["O", 0.6276, 0.5189, 0.8486], ["O", 0.6348, 0.2405, 0.6388], ["O", 0.9027, 0.4232, 0.7759], ["La", 0.0203, 0.3284, 0.627], ["La", 0.2193, 0.065, 0.4809], ["La", 0.5408, 0.5817, 0.6581], ["La", 0.4591, 0.1768, 0.6883], ["O", 0.861, 0.9451, 0.5724], ["Ga", 0.6365, 0.8552, 0.2228], ["La", 0.1046, 0.8876, 0.243], ["O", 0.8646, 0.2189, 0.5791], ["Ga", 0.1608, 0.8384, 0.9379], ["O", 0.6716, 0.7248, 0.6693], ["Ga", 0.9922, 0.3511, 0.3356], ["O", 0.3917, 0.1305, 0.8767], ["O", 0.4008, 0.1649, 0.4963], ["Ga", 0.3117, 0.4503, 0.6321], ["La", 0.8187, 0.6255, 0.7443], ["O", 0.6206, 0.0078, 0.5517], ["La", 0.4118, 0.7316, 0.3442], ["O", 0.9264, 0.1368, 0.8407], ["O", 0.7082, 0.4826, 0.3285], ["O", 0.3511, 0.3348, 0.7263], ["O", 0.9638, 0.0224, 0.2301], ["O", 0.2315, 0.698, 0.9533], ["O", 0.2871, 0.3321, 0.3436], ["La", 0.3829, 0.9773, 0.1455], ["O", 0.7829, 0.1183, 0.0936], ["O", 0.118, 0.1482, 0.6441], ["O", 0.8011, 0.3053, 0.9687], ["La", 0.3495, 0.8094, 0.6455], ["La", 0.6498, 0.8996, 0.938], ["Ga", 0.2122, 0.4648, 0.3933], ["O", 0.7053, 0.4838, 0.6302], ["La", 0.2928, 0.3325, 0.9206], ["O", 0.0785, 0.4828, 0.3143], ["O", 0.2164, 0.4106, 0.1061], ["La", 0.0107, 0.8262, 0.5815]]}, "structure_after_r2scan": {"lattice_angstrom": [[12.217, 0.131, -0.019], [0.131, 11.871, -0.247], [-0.019, -0.247, 11.211]], "sites_fractional": [["O", 0.0219, 0.6588, 0.6553], ["Ga", 0.8136, 0.9812, 0.1764], ["La", 0.7216, 0.3627, 0.4858], ["Ga", 0.654, 0.6018, 0.2276], ["O", 0.4366, 0.4423, 0.5424], ["O", 0.8501, 0.7234, 0.499], ["O", 0.5942, 0.4027, 0.0953], ["Ga", 0.3847, 0.954, 0.8418], ["Ga", 0.8241, 0.1251, 0.9462], ["La", 0.713, 0.3887, 0.8115], ["O", 0.3218, 0.5889, 0.7167], ["O", 0.5062, 0.6077, 0.1832], ["La", 0.9191, 0.0912, 0.4089], ["La", 0.8908, 0.5977, 0.3393], ["O", 0.4704, 0.739, 0.5357], ["O", 0.7538, 0.2013, 0.3532], ["O", 0.6342, 0.7439, 0.3121], ["O", 0.2724, 0.9483, 0.9518], ["La", 0.7736, 0.0993, 0.6775], ["O", 0.4944, 0.9303, 0.2934], ["La", 0.1269, 0.5875, 0.7974], ["Ga", 0.4173, 0.3105, 0.4532], ["O", 0.367, 0.2273, 0.0939], ["O", 0.3008, 0.567, 0.317], ["O", 0.1365, 0.1956, 0.9794], ["La", 0.1819, 0.2245, 0.1904], ["O", 0.7149, 0.9631, 0.3018], ["La", 0.6824, 0.8429, 0.5034], ["O", 0.1887, 0.4467, 0.5587], ["La", 0.7375, 0.2928, 0.1697], ["O", 0.534, 0.8396, 0.0653], ["O", 0.071, 0.9663, 0.4502], ["La", 0.4358, 0.4249, 0.2188], ["O", 0.3753, 0.4837, 0.013], ["O", 0.9084, 0.4283, 0.458], ["O", 0.7488, 0.867, 0.0877], ["O", 0.0626, 0.8608, 0.0383], ["La", 0.4173, 0.6914, 1.0], ["O", 0.3343, 0.9987, 0.6944], ["O", 0.2405, 0.048, 0.2613], ["O", 0.7878, 0.6232, 0.1567], ["La", 0.1114, 0.0674, 0.8221], ["La", 0.1633, 0.5869, 0.1416], ["O", 0.1228, 0.3931, 0.8148], ["La", 0.9886, 0.3756, 0.973], ["O", 0.5391, 0.3095, 0.3559], ["Ga", 0.5143, 0.4383, 0.964], ["O", 0.1342, 0.8542, 0.7683], ["O", 0.0576, 0.2298, 0.368], ["Ga", 0.5023, 0.1855, 0.0178], ["O", 0.4476, 0.8105, 0.8211], ["O", 0.5158, 0.2901, 0.898], ["La", 0.5812, 0.105, 0.3652], ["O", 0.0263, 0.7011, 0.2369], ["O", 0.7184, 0.0391, 0.8692], ["O", 0.8223, 0.7455, 0.8671], ["O", 0.9228, 0.362, 0.1844], ["O", 0.0241, 0.5716, 0.986], ["O", 0.2659, 0.8494, 0.4616], ["La", 0.907, 0.7335, 0.0486], ["O", 0.3074, 0.7974, 0.1663], ["O", 0.5802, 0.1357, 0.1424], ["O", 0.5691, 0.544, 0.8702], ["O", 0.6468, 0.2619, 0.6668], ["O", 0.8923, 0.4404, 0.7779], ["La", 0.0249, 0.3293, 0.6277], ["La", 0.2364, 0.0599, 0.4953], ["La", 0.5323, 0.6085, 0.6686], ["La", 0.4841, 0.1661, 0.7005], ["O", 0.8533, 0.958, 0.5598], ["Ga", 0.6241, 0.8608, 0.2035], ["La", 0.1186, 0.8806, 0.2512], ["O", 0.8741, 0.2258, 0.5755], ["Ga", 0.17, 0.8329, 0.9317], ["O", 0.6682, 0.7533, 0.6856], ["Ga", 0.9884, 0.3622, 0.3313], ["O", 0.4688, 0.0674, 0.9036], ["O", 0.4119, 0.1661, 0.501], ["Ga", 0.3185, 0.444, 0.6471], ["La", 0.8343, 0.6309, 0.695], ["O", 0.6167, 0.0294, 0.5672], ["La", 0.4122, 0.744, 0.3379], ["O", 0.9317, 0.1135, 0.8319], ["O", 0.7051, 0.4917, 0.3283], ["O", 0.3479, 0.314, 0.7237], ["O", 0.9446, 0.9565, 0.2467], ["O", 0.2296, 0.6906, 0.9468], ["O", 0.2961, 0.3333, 0.3505], ["La", 0.3856, 0.9845, 0.1352], ["O", 0.8347, 0.113, 0.106], ["O", 0.1233, 0.1519, 0.6424], ["O", 0.7998, 0.283, 0.9579], ["La", 0.3118, 0.7925, 0.642], ["La", 0.6616, 0.8558, 0.8859], ["Ga", 0.217, 0.4679, 0.4002], ["O", 0.6925, 0.5037, 0.6405], ["La", 0.277, 0.3226, 0.9214], ["O", 0.0861, 0.4808, 0.3199], ["O", 0.1693, 0.4, 0.0891], ["La", 0.0006, 0.8373, 0.579]]}, "run_times": ["r²SCAN and HSE06 on the channel's crystal in our DFT code (8 atoms): 8 s on 16 vCPUs (Intel Xeon).", "melt, quench and vibrations of the glass with PET-MAD, 6 runs (100 atoms): 1,603 to 2,159 s each on 4 vCPUs (AMD EPYC).", "r²SCAN relaxation of the glass in our DFT code, 6 runs (100 atoms): 119 to 457 s each on 16 vCPUs (AMD EPYC, Intel Xeon).", "levels of the glass in our DFT code, once with HSE06 and twice with dielectric-dependent PBE0, 6 runs (100 atoms): 349 to 1,596 s each on 16 vCPUs (AMD EPYC, Intel Xeon).", "melt and quench of the insulator on the channel with PET-MAD, 10 runs (270 atoms): 560 to 1,068 s each on 16 vCPUs (AMD EPYC, Intel Xeon).", "r²SCAN relaxation of the stack in our DFT code, 10 runs (366 atoms): 232 to 871 s each on 16 vCPUs (Intel Xeon)."]}